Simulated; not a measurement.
{"compound": "Cr(acac)3", "formula": "C15H21CrO6", "g_per_mol": 349.3, "ligands_with_charges_guessed_from_their_bond_lengths": {"acac": "CC(=O)C=C(C)[O-], bound by 2 O"}, "crystal": "The start is a measured structure (at 290 K, Chrzanowski et al., 2007, doi:10.1107/S0108270107033823; COD 2016084). As it's used here, it's in P2_1/c and is made of molecules, with 4 C15H21CrO6 in a primitive cell.", "method": "Plane-wave PAW DFT in VASP 6.6.1, at 520 eV, without spin–orbit coupling. rev-vdW-DF2 relaxed the crystal, with its cell and in its starting symmetry unless a mode at Γ proved clearly unstable, and the free molecule. r²SCAN-D4, r²SCAN+rVV10 and, in all but the dearest crystals, PBE0-D4 are single points on those structures. The compound is taken to stay this crystal and to evaporate whole: melting, other crystal forms, the loss of a ligand and decomposition weren't calculated, so a value doesn't show that it can be sublimed. Each molecule is in a cube that keeps it over 9 Å from its images, with a dipole correction. The crystal's k-mesh is 2×2×1 for its energies, in a primitive cell of 7.4×13.6×16.1 Å, and repeats over at least 10.5 Å for its relaxation. PBE0's exact exchange is cut off at 7 Å in both phases. No larger or smaller molecule was tried in the vapour. Every method shares rev-vdW-DF2's harmonic vibrations. The crystal has no thermal expansion or disorder, which overstates the entropy of sublimation and the pressure. The gas is ideal, with one conformer and any mirror image. Above its melting point the real pressure is the liquid's, which is lower. The vibrations come from finite differences, of 0.007 Å in the gas and 0.015 Å in the crystal, in a cell of 344 atoms at one k-point, with Phonopy and no dipole–dipole correction. Imaginary modes count as real, and none as under 8 cm⁻¹. By our own approximation, each group that can turn has a weak further spring, so that its entropy tends to a free rotor's and doesn't grow without limit.", "known_errors": ["In a check against measurements, rev-vdW-DF2 met our marks for enthalpies and temperatures, but missed our mark for changes between like compounds. They're mostly halides, carbonyls, cyclopentadienyls and β-diketonates, with no amide or alkoxide. Some vibrations, single points and gases' shapes were redone after its first scores.", "On 69 measured crystals the enthalpy's mean error was 13% in rev-vdW-DF2, 13% in r²SCAN-D4, 19% in r²SCAN+rVV10 and 11% in PBE0-D4, with biases of +8%, +3%, +17% and +3%. Part of that is the measurements', as two of one compound differ by 13% on average, in the 39 that have several. In rev-vdW-DF2 the change between 92 like pairs was off by 14 kJ/mol (81% of its mean size), with the right sign in 40 of the 53 changes of 10 kJ/mol or more.", "On 29, the kelvins at which a measured pressure is reached were off by 8%, 12%, 8% and 12%, in that order of methods, and the pressures by a mean 1.0, 1.6, 1.0 and 1.7 powers of ten. For the 16 metal-organics, hypothetical packings included, log10 of the calculated pressure over the measured one averaged +1.2, +1.9, +0.1 and +2.4, and 9 M(acac)3's entropies of sublimation were 12 to 20% too high, which r²SCAN+rVV10's high enthalpies offset.", "Hypothetical packings were off by 24% in 25 enthalpies and 15% in 6 temperatures, in rev-vdW-DF2. The worst temperature, ZrBr4's, was off by -44%.", "A second DFT program, our DFT code, repeated 44 early crystals' static energies on the same structures. It differed by a mean 1.5% in r²SCAN+rVV10, but was always lower in rev-vdW-DF2: by 4 to 7% for compounds with carbon, and by up to 18% for halides.", "In small crystals, 680 eV (six tested) or finer grids (five) moved the static energies by 0.6% at most. Another 3 Å on the least vacuum and the mesh's least repeat (eleven) moved them by up to 0.3%, or 2% in SbI3. A larger cell for the vibrations moved six crystals' entropies by up to 1.6%, and their lowest optical modes by up to 7%, but in 39 whose first cell had forces of over 0.04 eV/Å it moved the entropy by up to 6%, and in 17 of those a low mode by 10 to 58%. ", "For a random 30 early molecules of over 35 atoms, a longer search of the gas's shapes, from another seed, gained at most 0.6 kJ/mol (0.3% of the static energy). "], "spin": {"net_unpaired_electrons": "3", "about": "The lowest that was found in r²SCAN, for the molecule in its starting shape. It's held in both phases, with the crystal's molecules parallel.", "others_in_kJ_per_mol_above_it": {"1": 107, "5": 311}}, "sublimation": [{"change": "Cr(acac)3, crystal → Cr(acac)3, gas", "static_energy_kJ_per_mol": {"rev-vdW-DF2": 142.8, "r²SCAN-D4": 136.0, "r²SCAN+rVV10": 151.4, "PBE0-D4": 131.3, "range": "20.1 kJ/mol, 14% of their mean size"}, "enthalpy_at_298_K_kJ_per_mol": {"rev-vdW-DF2": 137.8, "r²SCAN-D4": 131.0, "r²SCAN+rVV10": 146.4, "PBE0-D4": 126.4, "range": "20.0 kJ/mol, 15% of their mean size"}, "entropy_at_298_K_and_1_bar_J_per_mol_K": 275, "zero_point_change_kJ_per_mol": -6.1}], "vapour_pressure_over_the_crystal": {"°C": [25, 100, 150, 200], "log10_Pa": {"rev-vdW-DF2": [0.0]}, "K_at_which_it_is_133_Pa_(1_Torr)": {"rev-vdW-DF2": 419, "r²SCAN-D4": 398, "r²SCAN+rVV10": 446, "PBE0-D4": 384, "range": "62 K, 15% of their mean size"}}, "parts_of_the_first_static_energy_kJ_per_mol": {"parting_the_rigid_molecules_in_rev-vdW-DF2": 151.5, "their_relaxing_in_the_gas_in_rev-vdW-DF2": -8.7, "the_D4_term_of_r²SCAN-D4": 82.2, "the_D4_term_of_PBE0-D4": 140.0}, "in_rev-vdW-DF2": {"mean_bonds_Å": {"measured": {"Cr–O": 1.957}, "relaxed_crystal": {"Cr–O": 1.959}, "gas": {"Cr–O": 1.956}}, "crystal": {"density_g_per_cm3": 1.452, "short_contacts_between_molecules_Å": {"O···H": 2.3, "H···H": 2.14, "C···H": 2.77, "Cr···C": 4.31}, "lowest_optical_modes_at_Γ_cm-1": "17i 10i 20 23 24 26 31 38 42 47 47 50", "space_group": "P2_1/c", "hall_symbol": "-P 2ybc", "cell_Å_and_degrees": [13.608, 7.392, 16.107, 90.0, 99.398, 90.0], "fractional_sites": "Cr 0.7372 0.7713 0.4680; O 0.7588 0.0136 0.5173; O 0.8715 0.6950 0.5205; O 0.7962 0.8496 0.3707; O 0.7113 0.5285 0.4210; O 0.6062 0.8467 0.4107; O 0.6822 0.6922 0.5667; C 0.9289 0.9791 0.5804; C 0.7738 0.5734 0.2925; C 0.5102 0.7390 0.5124; C 0.8398 0.0767 0.5608; C 0.9409 0.7964 0.5599; C 0.8059 0.7537 0.3058; C 0.7303 0.4695 0.3497; C 0.5219 0.8204 0.4358; C 0.5891 0.6820 0.5738; C 0.8333 0.2673 0.5920; C 0.0395 0.7058 0.5879; C 0.8574 0.8440 0.2410; C 0.7025 0.2750 0.3310; C 0.4314 0.8789 0.3756; C 0.5685 0.6099 0.6567; H 0.9940 0.0498 0.6138; H 0.7865 0.5092 0.2342; H 0.4344 0.7230 0.5256; H 0.7957 0.3557 0.5416; H 0.9071 0.3231 0.6173; H 0.7872 0.2688 0.6424; H 0.0355 0.6220 0.6441; H 0.0994 0.8055 0.6040; H 0.0575 0.6128 0.5391; H 0.8767 0.9842 0.2596; H 0.8097 0.8419 0.1787; H 0.9260 0.7692 0.2348; H 0.7221 0.1916 0.3878; H 0.7388 0.2198 0.2803; H 0.6212 0.2634 0.3119; H 0.4519 0.9821 0.3324; H 0.3725 0.9293 0.4089; H 0.4015 0.7615 0.3375; H 0.6294 0.5204 0.6849; H 0.4969 0.5377 0.6492; H 0.5661 0.7226 0.7014"}, "gas": {"Cr(acac)3": {"search": "The learned potential OrbMol-v2 relaxed 16 shaken starts, with any groups turned, and no other isomer tried. DFT relaxed the shape that it has in the crystal's start, and the potential's lowest. They ended within 0.3 kJ/mol.", "ligand_atoms_at_bonding_distance": "Cr has 6 O", "dipole_D_in_r²SCAN": 0.01, "symmetry_within_0.3_Å": {"symmetry_number": 6, "is_chiral": true}, "lowest_modes_cm-1": "19 19 31 48 48 48 76 76 76 85 85 86", "structure_Å": "Cr 0.000 0.000 0.000; O -0.814 1.385 1.115; O -1.414 -1.272 0.455; O 1.024 -0.622 1.546; O 0.822 -1.348 -1.154; O 1.451 1.233 -0.447; O -1.068 0.625 -1.514; C -2.691 0.136 1.895; C 2.229 -2.379 0.473; C 0.462 2.243 -2.368; C -1.887 1.285 1.815; C -2.424 -1.067 1.222; C 1.879 -1.581 1.574; C 1.693 -2.231 -0.817; C 1.485 2.070 -1.421; C -0.744 1.524 -2.373; C -2.261 2.524 2.586; C -3.357 -2.240 1.371; C 2.521 -1.820 2.916; C 2.133 -3.147 -1.929; C 2.739 2.900 -1.502; C -1.774 1.783 -3.441; H -3.581 0.181 2.522; H 2.966 -3.166 0.629; H 0.615 2.985 -3.151; H -1.440 2.784 3.272; H -3.188 2.397 3.158; H -2.374 3.367 1.886; H -3.746 -2.522 0.380; H -4.196 -2.024 2.044; H -2.795 -3.106 1.754; H 1.738 -2.025 3.662; H 3.040 -0.904 3.237; H 3.233 -2.654 2.896; H 1.256 -3.681 -2.326; H 2.884 -3.874 -1.598; H 2.543 -2.545 -2.754; H 3.612 2.234 -1.581; H 2.854 3.473 -0.569; H 2.729 3.590 -2.355; H -1.964 0.850 -3.994; H -1.461 2.565 -4.144; H -2.724 2.075 -2.968"}}}, "run_times": ["r²SCAN single point on a molecule, to choose its spin, in VASP, 3 runs (43 atoms): 197 to 276 s each on 16 vCPUs (AMD EPYC, Intel Xeon).", "rev-vdW-DF2 relaxation of a crystal and its cell in VASP (172 atoms): 5,200 s on 16 vCPUs (AMD EPYC).", "rev-vdW-DF2 force constants of a crystal by finite differences in VASP, 33 runs (344 atoms): 3,701 to 6,902 s each on 32 vCPUs (AMD EPYC, Intel Xeon).", "phonons and free energies from the force constants, in Phonopy (172 atoms): 8 s on 4 vCPUs (AMD EPYC).", "single points on a crystal, up to r²SCAN+rVV10, in VASP (172 atoms): 1,571 s on 16 vCPUs (AMD EPYC).", "single points on a crystal, up to PBE0, in VASP (172 atoms): 14,148 s on 32 vCPUs (AMD EPYC).", "rev-vdW-DF2 single point on a molecule in its crystal's shape, in VASP (43 atoms): 581 s on 16 vCPUs (AMD EPYC).", "a search of a molecule's shapes, with the learned potential OrbMol-v2 (43 atoms): 96 s on 8 vCPUs (AMD EPYC).", "rev-vdW-DF2 relaxation of a molecule in VASP, 2 runs (43 atoms): 1,028 to 2,867 s each on 16 vCPUs (AMD EPYC).", "rev-vdW-DF2 force constants of a molecule by finite differences in VASP, 2 runs (43 atoms): 4,364 to 4,730 s each on 16 vCPUs (Intel Xeon).", "single points on a molecule, up to r²SCAN+rVV10, in VASP (43 atoms): 1,930 s on 16 vCPUs (AMD EPYC).", "single points on a molecule, up to PBE0, in VASP (43 atoms): 1,219 s on 16 vCPUs (AMD EPYC)."]}